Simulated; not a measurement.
{"formula": "Ca2Si5N8", "space_group": "Cc", "property": "Pockels effect", "method": {"name": "r²SCAN perturbation theory for χ⁽²⁾, the Raman tensors, the Born charges and the vibrations at Γ, in a clamped cell at 0 K and at low optical frequency", "program": "The DFT code, with our own scripts for combining those by Veithen, Gonze and Ghosez's formula", "known_error": "In our tests on ten bulk crystals with gaps over 1.5 eV in r²SCAN, a main entry was typically 16% from the measured one and 0.6 to 1.3 times it, but three or four times off against films of AlN and GaN, and other entries were rougher."}, "notes": ["r is in Voigt's notation, with x along a, y along b and z normal to both. Symmetry gives the entries that aren't listed, and all change sign in the inverted crystal.", "Each largest value is over all polarisations of the light and directions of the field. The field's sense, which isn't given, is the one that makes r positive, and its parts' signs follow that.", "A field E changes the refractive index n by −n³rE/2.", "The electrons' and the ions' parts are given for the six largest entries only.", "The remaining notes are on the crystal's structure and ground state.", "The gap in r²SCAN is typically 20 to 30% too narrow, by our tests."], "structure": {"cell": {"a": 14.338, "b": 5.599, "c": 9.679, "beta": 111.99}, "sites": [["Ca", "4a", 0, 0.2361, 0], ["Ca", "4a", 0.1093, 0.2464, 0.6957], ["Si", "4a", 0.0571, 0.1941, 0.3511], ["Si", "4a", 0.2538, 0.0034, 0.061], ["Si", "4a", 0.2552, 0.2904, 0.3159], ["Si", "4a", 0.3549, 0.4977, 0.124], ["Si", "4a", 0.3618, 0.208, 0.866], ["N", "4a", 0.1283, 0.0098, 0.4944], ["N", "4a", 0.1306, 0.3437, 0.271], ["N", "4a", 0.2949, 0.258, 0.1677], ["N", "4a", 0.295, 0.017, 0.4138], ["N", "4a", 0.3027, 0.2476, 0.6737], ["N", "4a", 0.3331, 0.4859, 0.9329], ["N", "4a", 0.4803, 0.4968, 0.7155], ["N", "4a", 0.4861, 0.1395, 0.9275]], "relaxed_in": "r²SCAN", "starting_structure": "a calculated one from the Materials Project"}, "values": {"largest_r_pm_per_V": 0.62, "largest_n3r_pm_per_V": 5.15, "largest_n3r_over_the_permittivity_along_the_field_pm_per_V": 0.4, "of_the_largest_r": {"light_polarised": "at θ = 71° from z and φ = 178° from x", "field": "at θ = 16° from z and φ = 6° from x", "electrons_part_pm_per_V": -0.05, "ions_part_pm_per_V": 0.67, "clamped_permittivity_along_the_field": 14.3, "vibrations_that_give_most": [{"frequency_cm-1": 112, "part_pm_per_V": 0.64, "kinetic_energy": "69% on Ca, 17% on N and 14% on Si"}]}, "of_the_largest_n3r_over_the_permittivity": {"light_polarised": "at θ = 62° from z and φ = 134° from x", "field": "at θ = 51° from z and φ = 89° from x", "refractive_index": 2.014, "r_pm_per_V": 0.55, "electrons_part_pm_per_V": 0.2, "ions_part_pm_per_V": 0.34, "clamped_permittivity_along_the_field": 11.0, "vibrations_that_give_most": [{"frequency_cm-1": 112, "part_pm_per_V": 0.31, "kinetic_energy": "69% on Ca, 17% on N and 14% on Si"}]}, "r_pm_per_V": {"r13": -0.58, "r23": -0.46, "r33": -0.41, "r42": -0.23, "r62": 0.18, "r11": -0.16, "r31": -0.15, "r53": 0.06, "r21": 0.05, "r51": 0.03}, "electrons_parts_pm_per_V": {"r13": 0.03, "r23": -0.25, "r33": 0.15, "r42": -0.24, "r62": 0.13, "r11": -0.08}, "ions_parts_pm_per_V": {"r13": -0.6, "r23": -0.21, "r33": -0.56, "r42": 0.02, "r62": 0.06, "r11": -0.08}, "refractive_indices_for_light_polarised": {"along b": 2.0, "at θ = 18° from z and φ = 0° from x": 2.018, "at θ = 72° from z and φ = 180° from x": 2.024}}, "ground_state": {"method": "r²SCAN", "program": "dft", "energy_above_hull_meV_per_atom": 0, "magnetic_order": "none"}, "notes_on_the_results": {"notes": ["The electrons' response keeps r²SCAN's own gap, which is about 3.8 eV on its k-mesh, though a mesh can miss the band edges. The cell is clamped, as above its acoustic resonances, so the part that a piezoelectric strain adds is left out.", "The product n³r is largest for about the same light and field as r."]}, "run_times": {"this_property": ["r²SCAN DFPT Raman tensors and χ⁽²⁾ with their ground state (30 atoms, 18 k-points, 48-point k-mesh for the density and further k-points of its own for the field's response): 4.0 min on 16 vCPUs (AMD EPYC).", "r²SCAN DFPT Γ-point phonons, permittivity and Born charges with their ground state (30 atoms, 30 k-points, further k-points of its own for the field's response): 92 s on 16 vCPUs (AMD EPYC).", "Together these used 89 vCPU-minutes."]}}